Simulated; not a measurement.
{"formula": "W2FeB2", "space_group": "P4/mbm", "property": "surface energy and work function", "of": {"face": "(1 1 0)", "terminations": ["half a plane of B, with W at 0.54 Å beneath it as cut", "half a plane of B, with W2B2 at 0.91 Å beneath it as cut"]}, "method": {"name": "r²SCAN on a slab", "program": "dft", "known_error": "In our r²SCAN tests on four faces of Fe and Ni, work functions were 0.25 to 1.0 eV too low, and Fe's mean surface energy matched measurement; other magnets' are untested."}, "notes": ["The slab was started in the crystal's magnetic order, and no other was tried at the face.", "The surface stress is rough: in our test on one face of a metal, it went from 0.8 to 1.9 N/m with the mesh and the thickness.", "The moments are sizes, for each element's outermost atoms, however deep those lie. Each is within a sphere whose radius is about 0.4 of its atom's shortest bond, so a change in that bond at the face changes the value by that alone.", "The cut leaves half of one plane on each side, and a face that ends in a whole plane can have very different values.", "The slab's two sides differ, so its energy and stress are their means, and any pair of numbers is in the order of the terminations.", "The slab is bare and stoichiometric. A learned potential (PET-OMat) chose its cut and starting positions, from which r²SCAN relaxed it, with its middle held. A reconstruction may have been missed, and no other thickness was tried.", "The values leave out spin–orbit coupling.", "The remaining notes are on the crystal's structure and ground state.", "r²SCAN can give a metal moments that are too large, or that the real one lacks, and can choose the wrong order."], "values": {"mean_surface_energy_J_per_m2": 3.5, "work_function_eV": [4.66, 4.91], "mean_tensile_surface_stress_averaged_over_directions_N_per_m": 3.4, "outer_atoms_move_out_from_slab_middle_A": [{"B": -0.28}, {"B": -0.18}], "moment_within_spheres_of_topmost_atoms_μB": [{"Fe": {"least": 2.52, "greatest": 2.86}}, {"Fe": 2.16}], "their_moment_within_spheres_in_the_crystal_μB": [{"Fe": 2.39}, {"Fe": 2.39}]}, "structure": {"cell": {"a": 5.785, "c": 3.143}, "sites": [["W", "4g", 0.1781, 0.6781, 0], ["Fe", "2b", 0, 0, 0.5], ["B", "4h", 0.3883, 0.8883, 0.5]], "relaxed_in": "r²SCAN", "starting_structure": "a calculated one from the Materials Project", "slab": {"atoms": 60, "thickness_A": 12.3, "surface_cell": {"a": 6.29, "b": 8.18, "gamma": 90.0}}}, "ground_state": {"method": "r²SCAN", "program": "dft", "energy_above_hull_meV_per_atom": 0, "magnetic_order": "antiferromagnetic"}, "notes_on_the_results": {"notes": ["The cut breaks 27.2 W–B (2.33 Å), 19.4 W–W (2.91 to 3.01 Å), 15.6 W–Fe (2.65 Å), 11.7 Fe–B (2.34 Å) and 1.9 B–B (1.83 Å) bonds per nm², for the two new faces together.", "Another cut of this face gives 3.52 J/m², as the mean of its two sides."]}, "run_times": {"this_property": ["The learned potential PET-OMat, first guess at the structure, which DFT may not use (20 atoms): 8 s on 4 vCPUs (AMD EPYC).", "The learned potential PET-OMat, screening and relaxations of candidate slabs, 4 runs: from 45 s (at most 96 atoms, 1 face) to 3.0 min (at most 140 atoms, 5 faces) on 16 vCPUs (AMD EPYC), summing to 7.9 min.", "r²SCAN relaxation in a fixed cell, 5 runs (spin-polarised, cell with vacuum, 6 steps): from 2.1 min (40 atoms, 42 k-points) to 6.3 min (80 atoms, 25 k-points) on 16 vCPUs (AMD EPYC), summing to 19 min.", "r²SCAN single point, 9 runs (spin-polarised): from 48 s (20 atoms, 1,080 k-points) to 5.4 min (80 atoms, 49 k-points, cell with vacuum) on 16 vCPUs (AMD EPYC), summing to 22 min.", "Together these used 13 vCPU-hours.", "These runs were for 5 cuts of its faces together."]}}